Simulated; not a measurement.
{"formula": "Ti6Si2P", "space_group": "P-62m", "property": "electric field gradients and quadrupole couplings", "method": {"name": "r²SCAN", "program": "dft", "known_error": "In our tests on 74 crystals, 83 quadrupole couplings of various elements lay typically 10% from the measured ones, and within 25% four times in five, though small ones can be far off."}, "notes": ["The gradients are for atoms at rest. Vzz is the tensor's principal value of largest size. A coupling is the size of eQVzz/h, for the isotope's tabulated quadrupole moment Q (Stone, IAEA, INDC(NDS)-0833, 2021). A site's number counts its element's sites in the structure's order."], "caution": "Some of these results are doubtful; see the notes after them.", "structure": {"cell": {"a": 6.777, "c": 3.46}, "sites": [["Ti", "3f", 0.2542, 0, 0], ["Ti", "3g", 0.5987, 0, 0.5], ["Si", "2c", "1/3", "2/3", 0], ["P", "1b", 0, 0, 0.5]], "relaxed_in": "r²SCAN", "starting_structure": "a calculated one, made by putting other elements into a structure from the Materials Project or the Crystallography Open Database and relaxing it with the learned potential PET-OMat"}, "values": {"sites": {"Ti1": {"Vzz_1e21_V_per_m2": 1.89, "asymmetry": 0.46, "Vzz_axis": "along c", "isotope": "49Ti", "quadrupole_coupling_size_MHz": 11.3, "highest_NQR_line_MHz": 2.36}, "Ti2": {"Vzz_1e21_V_per_m2": 1.44, "asymmetry": 0.73, "Vzz_axis": "at right angles to c", "isotope": "49Ti", "quadrupole_coupling_size_MHz": 8.6, "highest_NQR_line_MHz": 1.74}, "Si": {"Vzz_1e21_V_per_m2": 3.1, "asymmetry": 0.0}, "P": {"Vzz_1e21_V_per_m2": -2.4, "asymmetry": 0.0}}}, "ground_state": {"method": "r²SCAN", "program": "dft", "energy_above_hull_meV_per_atom": 0, "magnetic_order": "none"}, "notes_on_the_results": {"notes": ["At Si and P, a coarser mesh of k-points may change the gradient by up to a quarter, or by 0.04 × 10²¹ V/m² where it is small."]}, "run_times": {"this_property": ["r²SCAN single point with electric field gradients (9 atoms, 3,456 k-points): 17 s on 16 vCPUs (AMD EPYC).", "r²SCAN single point with electric field gradients (9 atoms, 1,800 k-points): 35 s on 4 vCPUs (AMD EPYC).", "Together these used 6.9 vCPU-minutes."]}}